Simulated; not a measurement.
{"title": "The resistivity that dilute Sb adds to CoSi2", "method": "Plane-wave PAW DFT in our DFT code, at 570 eV with a Fermi–Dirac smearing of 0.1 eV. In a small cell of 81 sites, r²SCAN relaxed each defect from one or more shaken starts with no symmetry, and the lowest end was searched for lower electronic and magnetic states in each functional but LAK, which is run without spin, and only where r²SCAN finds no moment. A moment that gains under 0.01 eV is dropped. That form, and up to two within 0.2 eV of it, were then relaxed with their symmetry held in a large cell of 192 sites at the crystal's own lattice, which chose between them. The resistivity is that of a lone defect in the infinite metal, to all orders in the large cell's self-consistent potential (on 4×4×4 k-points), and is averaged over its equivalent sites and orientations. One at.% is one defect for each 100 of the crystal's atoms. Between the sites, a separate search in that small cell began from the host's own relaxed interstitials, with the guest in the place of a neighbouring host atom. Up to five of its lowest new ends were further starts, and were ranked in the large cell too. One is taken if it's lower by about 0.02 eV or more. At the Co site, a separate search in that small cell began with the guest in holes beside the empty site, or in the place of an unlike neighbour that had moved onto it. A few of its lowest new ends were further starts, and were ranked in the large cell too. One is taken if it's lower by about 0.02 eV or more. At the Co site, a lower form of another sort, with the guest well off that site or a host atom off its own, is given separately, as a pair. Its gain is from the final runs, while the energies of the next lowest ends are the relaxations', so the two can differ. PBEsol, RPBE and LAK take the same structure, scaled to their own volume of the crystal. It's the cold, dilute limit, with no phonons, clusters or Kondo effect, and with no spin–orbit coupling unless that is named.", "our tests": "In our r²SCAN tests on about ten symmetric defects in six good metals, a denser mesh or a smearing of 0.04 eV changed the resistivity by at most 2%, and a cell of half the size by at most 4% (or 5% for one very weak scatterer). On 28 impurities' places, about twice as many fresh starts of the same kinds found nothing lower by more than about 0.01 eV, but other kinds of start often did. The functionals' spread is no bound on the error. Every guest between the sites also had a separate search, which began with it in a host atom's place. That found a lower form for about one in twelve, all in compounds, and their records give that form or tell of it. About half of all the guests between the sites also had a wider search in VASP, which led to a form lower than ours for about 4% of them, so some of the rest probably have one too. Where H, B, C, N, O, F, P, S, Cl or Ar stands for a host atom, it was also searched from farther off that site. That found a lower form or pair at about one site in five, as their records say. Other guests had that search only in a few roomy hosts. About 600 of the searched sites also had a wider search in VASP, which led to a still lower form or pair at about 4% of them, so some of the rest probably have one too.", "lab check": "This method passed its lab check on elemental metals. The main method differed from the measured residual resistivities of 67 solutes and vacancies, in 12 elemental metals, by 30% on average, where our limit for passing is 35%. The 6 vacancies were off by a factor of 1.6 on average (5 too high), and the 12 solutes in cobalt by a factor of 1.6 on average (11 too low). The worst was a magnetic solute, too low by a factor of 4.9 in r²SCAN, but within a quarter in three other functionals. The main method differed from 6 less certain values, among them Ru's only two, by a factor of 2.3 on average. We found no measurement for Rh, Ir or a compound.", "host": {"formula": "CoSi2", "structure": "fluorite", "space group": "Fm-3m (225)", "a, b and c in r²SCAN, Å": [5.316, 5.316, 5.316]}, "defects": [{"defect": "Sb as an extra atom that has pushed Si off its site", "the added resistivity in the dilute limit, in µΩ·cm per at.%, as a mean over directions": {"r²SCAN": 15.9, "PBEsol": 15.6, "RPBE": 16.0, "LAK": 16.3}, "the methods' range, as % of their mean": 4, "that resistivity from the small cell, in r²SCAN": {"relaxed": 16.0}, "the relaxed defect, in r²SCAN": {"nearest atoms' distances from it, Å (and those of their sites in the perfect crystal)": ["1 Co at 2.38 (2.28)", "2 Co at 2.38 (2.29)", "1 Si at 2.51 (0.06)", "2 Si at 2.74 (2.62)", "1 Si at 2.75 (2.63)", "2 Si at 2.86 (2.69)", "1 Si at 2.89 (2.69)"], "largest move of a host atom, Å": 2.46, "its distance from the nearest site, which is Si's, Å": 0.06, "host atoms that moved over 1 Å": ["Si by 2.46 Å, to 0.21 Å from the nearest site, which is Co's", "Co by 2.12 Å, to 2.03 Å from the nearest site, which is Si's"], "swelling of the crystal at a fixed number of sites, Å³, from the stress": 24.3, "Bader charge, e": 0.22, "host atoms' median Bader charges, e": {"Co": -1.18, "Si": 0.59}}, "search": {"starts": 2, "of which ended in this form": 1, "next lowest ends, in r²SCAN": [{"eV higher, in the large cell": 3.19, "nearest atoms": {"Co": 6, "Si": 8}, "shortest distance, Å": 2.57}]}, "doubts": ["Some of these results are doubtful; see the notes after them."], "notes_on_the_results": {"doubts": ["A host atom has moved 2.46 Å from its site, so the method is less reliable for it.", "In r²SCAN it lies 0.3 eV above two separate defects, Sb on the Si site and an extra Si atom, so it's probably only metastable against parting into those."]}}, {"defect": "Sb on the Co site", "the added resistivity in the dilute limit, in µΩ·cm per at.%, as a mean over directions": {"r²SCAN": 6.71, "PBEsol": 6.61, "RPBE": 6.81, "LAK": 6.92}, "the methods' range, as % of their mean": 5, "that resistivity from the small cell, in r²SCAN": {"relaxed": 7.09, "with the host's atoms left on their sites": 14.2}, "the relaxed defect, in r²SCAN": {"nearest atoms' distances from it, Å (and those of their sites in the perfect crystal)": ["8 Si at 2.64 (2.30)"], "largest move of a host atom, Å": 0.33, "swelling of the crystal at a fixed number of sites, Å³, from the stress": 21.2, "Bader charge, e": -0.63, "host atoms' median Bader charges, e": {"Co": -1.18, "Si": 0.59}}, "search": {"starts": 1}, "notes_on_the_results": {"doubts": ["In r²SCAN it's only metastable, since the same atoms are 0.21 eV lower as a pair: Sb on one of Si's sites, near Si on the Co site."]}}, {"defect": "Sb on the Si site", "the added resistivity in the dilute limit, in µΩ·cm per at.%, as a mean over directions": {"r²SCAN": 0.964, "PBEsol": 0.979, "RPBE": 1.05, "LAK": 0.991}, "the methods' range, as % of their mean": 9, "that resistivity from the small cell, in r²SCAN": {"relaxed": 0.933, "with the host's atoms left on their sites": 0.386}, "the relaxed defect, in r²SCAN": {"nearest atoms' distances from it, Å (and those of their sites in the perfect crystal)": ["4 Co at 2.40 (2.30)", "6 Si at 2.75 (2.66)"], "largest move of a host atom, Å": 0.1, "swelling of the crystal at a fixed number of sites, Å³, from the stress": 10.3, "Bader charge, e": 0.32, "host atoms' median Bader charges, e": {"Co": -1.17, "Si": 0.58}}, "search": {"starts": 1}}], "lower pairs": [{"defect": "Sb on one of Si's sites, near Si on the Co site", "the added resistivity in the dilute limit, in µΩ·cm per at.%, as a mean over directions": {"r²SCAN": 8.8, "PBEsol": 8.78, "RPBE": 9.01, "LAK": 9.02}, "the methods' range, as % of their mean": 3, "its energy less that of Sb on the Co site, which has the same atoms, eV": {"r²SCAN": -0.21, "PBEsol": -0.2, "RPBE": -0.17}, "that resistivity from the small cell, in r²SCAN": {"relaxed": 9.04}, "the relaxed defect, in r²SCAN": {"nearest atoms' distances from it, Å (and those of their sites in the perfect crystal)": ["3 Co at 2.38 (2.29)", "1 Si at 2.54 (0.04)", "3 Si at 2.75 (2.63)", "3 Si at 2.86 (2.68)"], "largest move of a host atom, Å": 2.5, "distance from the site's middle, Å": 2.34, "its distance from the nearest site, which is Si's, Å": 0.04, "host atoms that moved over 1 Å": ["Si by 2.50 Å, to 0.19 Å from the nearest site, which is Co's"], "swelling of the crystal at a fixed number of sites, Å³, from the stress": 18.5, "Bader charge, e": 0.25, "host atoms' median Bader charges, e": {"Co": -1.17, "Si": 0.58}}, "search": {"starts": 2, "of which ended in this form": 1, "next lowest ends, in r²SCAN": [{"eV higher, in the large cell": 0.21, "nearest atoms": {"Si": 8}, "shortest distance, Å": 2.64}]}, "doubts": ["Some of these results are doubtful; see the notes after them."], "notes_on_the_results": {"doubts": ["In r²SCAN it lies 0.3 eV above two separate defects, Sb on the Si site and Si on the Co site, so it's probably only metastable against parting into those."]}}], "where it sits": {"about": "Each place's energy over the lowest one's, in eV, with any host atom that it replaces returned to the crystal. Vibrations are left out, and this doesn't say how much dissolves. Those of the lower pairs that have a displaced host atom are left out of all this, and can be the lowest near a bound. The energies depend on the host's chemical potentials, and are given at the two outer bounds, where one of its own point defects costs nothing. A compound that forms a second phase first can stop an eV or more short of either. A functional is left out if those defects lack it, or if in it they would form by themselves. A place that is lowest at both bounds is lowest at any composition, and otherwise these don't settle it.", "at the bound that is rich in Co": {"as an extra atom that has pushed Si off its site": {"r²SCAN": 1.97, "PBEsol": 1.75, "RPBE": 1.71}, "on the Co site": {"r²SCAN": 1.89, "PBEsol": 1.72, "RPBE": 1.74}, "on the Si site": {"r²SCAN": 0.0, "PBEsol": 0.0, "RPBE": 0.0}}, "at the bound that is rich in Si": {"as an extra atom that has pushed Si off its site": {"r²SCAN": 1.51, "PBEsol": 1.32, "RPBE": 1.26}, "on the Co site": {"r²SCAN": 0.48, "PBEsol": 0.44, "RPBE": 0.38}, "on the Si site": {"r²SCAN": 0.0, "PBEsol": 0.0, "RPBE": 0.0}}, "halfway between those": {"as an extra atom that has pushed Si off its site": {"r²SCAN": 1.74, "PBEsol": 1.53, "RPBE": 1.49}, "on the Co site": {"r²SCAN": 1.18, "PBEsol": 1.08, "RPBE": 1.06}, "on the Si site": {"r²SCAN": 0.0, "PBEsol": 0.0, "RPBE": 0.0}}}, "series": ["The resistivity of Sb between the sites in conductors for wiring", "The resistivity of foreign atoms between the sites of CoSi2", "The resistivity of Sb in place of an atom in conductors for wiring", "The resistivity of foreign atoms on the Co site of CoSi2", "The resistivity of foreign atoms on the Si site of CoSi2", "The resistivity of Sb paired with a vacancy or a displaced atom in conductors for wiring"], "structures, in r²SCAN": {"crystal": {"primitive vectors, Å": [[0.0, 2.658, 2.658], [2.658, 0.0, 2.658], [2.658, 2.658, 0.0]], "atoms, Å": ["Co 0 0 0", "Si 1.329 1.329 1.329", "Si 3.987 3.987 3.987"], "supercell, in primitive vectors": [[4, 0, 0], [0, 4, 0], [0, 0, 4]]}, "Sb as an extra atom that has pushed Si off its site": {"place in the crystal, Å": [9.332, 3.953, 9.337], "nearest atoms, from there": ["Sb 0 0 0", "Co -1.403 -1.36 1.36", "Co 1.359 -1.347 -1.423", "Co 1.359 1.423 1.347", "Si -1.324 1.509 -1.509", "Si -0.017 -2.743 -0.035", "Si -0.017 0.035 2.743", "Si 2.749 0.032 -0.032", "Si 0.083 -0.062 -2.86", "Si 0.083 2.86 0.062", "Si -2.872 -0.199 0.199", "Si 2.653 0.031 2.643", "Si 2.653 -2.643 -0.031", "Si -0.012 -2.65 2.65", "Si -0.019 2.706 2.672", "Si -0.019 -2.672 -2.706", "Si -2.705 -2.682 -0.044", "Si -2.705 0.044 2.682", "Si 2.683 2.71 -0.035", "Si 2.683 0.035 -2.71", "Co -3.475 1.366 -1.366", "Si 0.112 2.823 -2.823", "Si -2.767 -0.161 -2.888", "Si -2.767 2.888 0.161", "Co 1.313 -3.964 1.303", "Co 1.313 -1.303 3.964", "Co 3.972 -1.307 1.307"]}, "Sb on the Co site": {"place in the crystal, Å": [0.0, 0.0, 0.0], "nearest atoms, from there": ["Sb 0 0 0", "Si 1.522 1.522 1.522", "Si -1.522 -1.522 1.522", "Si -1.522 1.522 -1.522", "Si -1.522 1.522 1.522", "Si 1.522 -1.522 -1.522", "Si 1.522 -1.522 1.522", "Si 1.522 1.522 -1.522", "Si -1.522 -1.522 -1.522", "Co 2.676 2.676 0", "Co -2.676 -2.676 0", "Co 2.676 0 2.676", "Co 0 -2.676 2.676", "Co -2.676 0 -2.676", "Co 0 2.676 -2.676", "Co 0 2.676 2.676", "Co -2.676 0 2.676", "Co -2.676 2.676 0", "Co 0 -2.676 -2.676", "Co 2.676 0 -2.676", "Co 2.676 -2.676 0"]}, "Sb on the Si site": {"place in the crystal, Å": [1.329, 1.329, 1.329], "nearest atoms, from there": ["Sb 0 0 0", "Co -1.385 -1.385 -1.385", "Co 1.385 1.385 -1.385", "Co 1.385 -1.385 1.385", "Co -1.385 1.385 1.385", "Si 0 0 2.754", "Si 0 2.754 0", "Si -2.754 0 0", "Si 2.754 0 0", "Si 0 -2.754 0", "Si 0 0 -2.754", "Si 2.674 2.674 0.003", "Si -2.674 -2.674 0.003", "Si 2.674 0.003 2.674", "Si -0.003 -2.674 2.674", "Si -2.674 0.003 -2.674", "Si -0.003 2.674 -2.674", "Si 0.003 2.674 2.674", "Si -2.674 -0.003 2.674", "Si -2.674 2.674 -0.003", "Si 0.003 -2.674 -2.674", "Si 2.674 -0.003 -2.674", "Si 2.674 -2.674 -0.003"]}, "Sb on one of Si's sites, near Si on the Co site": {"place of the site that lost its atom, Å": [0.0, 0.0, 0.0], "nearest atoms, from there": ["Si -0.112 -0.112 -0.112", "Sb 1.353 1.353 1.353", "Si -1.429 -1.429 1.426", "Si -1.429 1.426 -1.429", "Si 1.426 -1.429 -1.429", "Si -1.501 1.434 1.434", "Si 1.434 -1.501 1.434", "Si 1.434 1.434 -1.501", "Si -1.488 -1.488 -1.488", "Co -0.006 -2.662 2.66", "Co -0.006 2.66 -2.662", "Co -2.662 -0.006 2.66", "Co -2.662 2.66 -0.006", "Co 2.66 -0.006 -2.662", "Co 2.66 -2.662 -0.006", "Co -2.666 -2.666 -0.002", "Co -2.666 -0.002 -2.666", "Co -0.002 -2.666 -2.666", "Co 2.702 2.702 -0.065", "Co 2.702 -0.065 2.702", "Co -0.065 2.702 2.702", "Si 1.33 1.33 4.102", "Si 1.33 4.102 1.33", "Si 4.102 1.33 1.33"]}}, "run_times": ["r²SCAN relaxation of the perfect crystal in our DFT code (3 atoms): 4 s on 8 vCPUs (AMD EPYC).", "r²SCAN relaxations from several starts, without symmetry, in our DFT code, 5 runs (81 to 82 atoms): 258 to 1,002 s each on 16 vCPUs (AMD EPYC, Intel Xeon, Intel Xeon 6975P-C).", "r²SCAN relaxation in our DFT code, 5 runs (192 to 193 atoms): 64 to 927 s each on 16 vCPUs (Intel Xeon, Intel Xeon Platinum 8488C).", "r²SCAN search for lower electronic states in our DFT code, 4 runs (81 to 82 atoms): 367 to 516 s each on 16 vCPUs (AMD EPYC, AMD EPYC 9755, Intel Xeon).", "PBEsol stresses of the perfect crystal, for its volume, in our DFT code (3 atoms): 7 s on 8 vCPUs (AMD EPYC).", "PBEsol search for lower electronic states in our DFT code, 4 runs (81 to 82 atoms): 142 to 293 s each on 16 vCPUs (AMD EPYC, AMD EPYC 9755, Intel Xeon, Intel Xeon 6975P-C).", "RPBE stresses of the perfect crystal, for its volume, in our DFT code (3 atoms): 8 s on 8 vCPUs (AMD EPYC).", "RPBE search for lower electronic states in our DFT code, 4 runs (81 to 82 atoms): 94 to 297 s each on 16 vCPUs (AMD EPYC, Intel Xeon 6975P-C).", "r²SCAN residual resistivity in our DFT code, 10 runs (81 to 193 atoms): 34 to 1,091 s each on 16 vCPUs (AMD EPYC, Intel Xeon, Intel Xeon 6975P-C).", "PBEsol residual resistivity in our DFT code, 4 runs (192 to 193 atoms): 230 to 684 s each on 16 vCPUs (AMD EPYC, AMD EPYC 9755, Intel Xeon, Intel Xeon 6975P-C).", "RPBE residual resistivity in our DFT code, 4 runs (192 to 193 atoms): 315 to 836 s each on 16 vCPUs (AMD EPYC 9755, Intel Xeon, Intel Xeon 6975P-C).", "LAK stresses of the perfect crystal, for its volume, in our DFT code (3 atoms): 12 s on 8 vCPUs (AMD EPYC).", "LAK residual resistivity in our DFT code, 4 runs (192 to 193 atoms): 309 to 856 s each on 16 vCPUs (AMD EPYC, AMD EPYC 9755).", "r²SCAN single point on the perfect supercell in our DFT code, 2 runs (81 to 192 atoms): 10 to 18 s each on 16 vCPUs (AMD EPYC).", "PBEsol single point on the perfect supercell in our DFT code (192 atoms): 19 s on 16 vCPUs (AMD EPYC).", "RPBE single point on the perfect supercell in our DFT code (192 atoms): 17 s on 16 vCPUs (AMD EPYC).", "r²SCAN stresses of the perfect crystal, for its volume, in our DFT code (3 atoms): 13 s on 8 vCPUs (AMD EPYC)."]}